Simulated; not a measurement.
{"formula": "Tl2YAcS4", "space_group": "P2/m", "property": "orbital make-up of the electronic states", "method": {"name": "r²SCAN+rVV10, with Löwdin's projections of the states", "program": "our DFT code", "known_error": "In our tests on 61 crystals, our DFT code and VASP agreed within 0.05 eV on a centre and 1 point on a share nine times in ten, but another choice of orbitals often changes a share by 10 to 60% of itself, and typically moves a centre by 0.1 eV, or by 0.3 for an early metal's d and 0.7 for a metal's p."}, "notes": ["Our DFT code projects the states on free atoms' orbitals, made orthogonal by Löwdin's method, and our own script averages over energy, so counts and shares are approximate.", "A shell's centre is the mean energy of the middle 80% of its filled states, over all its element's atoms, and its marks are the means around their 10% and 90% points. Its count includes its share of the bonds, so a formally empty shell has one too.", "Energies are from the valence-band top, and states are counted down to −12 eV, or −17 for Tl 6s, Tl 6p, Y 4d, Ac 6d and S 3p. A shell may have gaps between its marks, so its centre is a mean and needn't be a level. Weight in a distant band can pull a mark far out, and the centre too.", "The shares of the highest filled and the lowest empty state are means over any states that are degenerate with them. Those within 0.3 eV can differ, since a flatter band nearby can outweigh that state.", "The rest of the states lies in shells that aren't named, such as most elements' outer s, or in no orbital, as between the atoms. Most metals' empty p shells aren't projected on, so their neighbours' counts and shares take in part of that weight.", "The d shells of Y and Ac are wide enough to take in part of the neighbours' states, so their weight in the filled states can be too high.", "The f shell of Ac is empty in the free atom, so its count is mixed in from other states, and its weight in the filled states depends much on the projection.", "r²SCAN puts the empty f levels of Ac too low, so their share of the lowest empty states can be too high.", "These states are calculated without spin–orbit coupling, which would split Tl 6p.", "The remaining notes are on the crystal's structure and ground state.", "The gap in r²SCAN+rVV10 is typically 20 to 30% too narrow, by our tests.", "With spin–orbit coupling a gap in r²SCAN+rVV10 is usually too narrow, so it needn't be nearer the real one than the gap without."], "structure": {"cell": {"a": 7.297, "b": 4.196, "c": 7.784, "beta": 108.04}, "sites": [["Tl", "1a", 0, 0, 0], ["Tl", "1e", 0.5, 0.5, 0], ["Y", "1f", 0, 0.5, 0.5], ["Ac", "1g", 0.5, 0, 0.5], ["S", "2m", 0.2174, 0, 0.7031], ["S", "2n", 0.2432, 0.5, 0.2896]], "relaxed_in": "r²SCAN+rVV10", "starting_structure": "a calculated one from the Alexandria database"}, "values": {"filled_shells": {"Tl 6s": {"electrons_per_atom": 1.9, "centre_eV": -4.4, "lower_mark_eV": -5.8, "upper_mark_eV": -1.0}, "Tl 6p": {"electrons_per_atom": 0.9, "centre_eV": null, "lower_mark_eV": null, "upper_mark_eV": -1.8}, "Y 4d": {"electrons_per_atom": 1.7, "centre_eV": null, "lower_mark_eV": null, "upper_mark_eV": -1.4}, "Ac 6d": {"electrons_per_atom": 1.8, "centre_eV": null, "lower_mark_eV": null, "upper_mark_eV": -1.5}, "Ac 5f": {"electrons_per_atom": 0.5, "centre_eV": -3.19, "lower_mark_eV": -10.8, "upper_mark_eV": -1.1}, "S 3p": {"electrons_per_atom": 4.7, "centre_eV": -2.26, "lower_mark_eV": -3.9, "upper_mark_eV": -1.2}}, "shares_within_0.3_eV_of_the_valence_band_top_percent": {"S 3p": 69, "Tl 6s": 21, "Ac 5f": 5, "Ac 6d": 1, "Tl 6p": 1, "Y 4d": 1, "the rest": 3}, "shares_within_0.3_eV_of_the_conduction_band_bottom_percent": {"Tl 6p": 33, "Y 4d": 21, "Ac 6d": 17, "S 3p": 14, "Ac 5f": 3, "Tl 6s": 1, "the rest": 11}, "shares_of_the_highest_filled_state_percent": {"S 3p": 71, "Tl 6s": 21, "Ac 5f": 5, "the rest": 2}, "shares_of_the_lowest_empty_state_percent": {"Tl 6p": 66, "S 3p": 16, "Ac 5f": 6, "the rest": 12}}, "ground_state": {"method": "r²SCAN+rVV10", "program": "our DFT code", "energy_above_hull_meV_per_atom": 50, "magnetic_order": "none"}, "notes_on_the_results": {"notes": ["Part of Tl 6p lies far down, among the s bands, which pull its lower mark down to −12.3 eV, and can pull its centre too, which comes out at −4.36 eV, so neither is given as a value.", "Part of Y 4d lies far down, among the s bands, which pull its lower mark down to −11.7 eV, and can pull its centre too, which comes out at −3.51 eV, so neither is given as a value.", "Part of Ac 6d lies far down, among the s bands, which pull its lower mark down to −12.2 eV, and can pull its centre too, which comes out at −4.32 eV, so neither is given as a value."]}, "run_times": {"this_property": ["Our DFT code, r²SCAN+rVV10 single point with density of states (8 atoms, 96 k-points, 832-point k-mesh for the density of states): 42 s on 16 vCPUs (Intel Xeon)."]}}